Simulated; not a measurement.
{"step": "H2* → 2 H*", "face": "Mo₅Si₃(110)", "about": "Part of a network of reactions for the thermal atomic layer deposition of Mo5Si3 on itself. The slab was cut from the crystal at rev-vdW-DF2's lattice (a = 9.661, c = 4.905 Å), and is 6.8 Å thick, with its lowest 39% of atoms held and Si outermost. In rev-vdW-DF2 it had the lowest surface energy of 18 endings of 3 low-index faces that aren't polar, each in its smallest cell, at chemical potentials midway between those of the film's equilibria with its two neighbouring solids. In rev-vdW-DF2's tests of this slab with Cl, CO and an adatom, a finer k-mesh than the energies' moved an energy of adsorption by up to 0.01 eV (0.7%), a wider cell (where the site was the same) by 0.010 eV (0.5%), and more held layers by 0.11 eV (5.8%), where the percentages are of those energies' mean size.", "method": "Plane-wave PAW DFT in our DFT code. rev-vdW-DF2 made the structures and vibrations, from starts that learned potentials proposed, and r²SCAN+rVV10, optB88-vdW and RPBE are single points on those structures. optB88-vdW is close kin to rev-vdW-DF2, so their agreement shows little, and RPBE has no dispersion, so it binds large fragments too weakly. A star marks what is adsorbed. Each fragment is alone in its cell on a clean face, where a film that grows is crowded and rough. Energies are electronic, with no zero-point energy unless they say so. The slab is Mo30Si24, with its lowest 21 atoms held, in a cell of 1.01 nm² by 25 Å, with a dipole correction. Its k-mesh is 2×2 shifted for structures and 3×3 for energies, which are extrapolated from a Gaussian smearing of 0.2 eV. Each energy had a search for lower electronic states. rev-vdW-DF2's also tested for a magnet, and the other methods have spin only where it found one. Wavenumbers are with the slab held still, so by the reduced mass the stretch of a bond to one of its atoms is too low, by up to about half where that atom is much the lighter. Reactants and products are each at their lowest found, and apart, from runs that aren't among those timed here. For a metal complex that any cycle doses, a whole silane, H2, O2, O3 and N2O, that is only among the forms in which it lands from the gas. Free molecules and solids were relaxed in rev-vdW-DF2 too, in cells and meshes of their own, and each method has one cutoff for them and the slab. Atoms count as bonded within 1.22 times the sum of their covalent radii plus 0.1 Å, and hollows of different stacking aren't told apart.", "search": "The learned potential PET-MAD began 18 scans and 40 guesses with the bonds half made, and refined the lowest, which it also tried at 24 other places. Another learned potential climbed from 32 copies of the lowest tops. DFT tried 2 of the lowest paths, and a lower one may exist. Moves between sites and conformers are taken to be faster than the step. One calculator jumped between all these structures, which is the likely cause of any warning on its trajectory's energy.", "known_errors": ["Against 15 barriers of small molecules on Ru, Rh, Ir and NiAl, derived from measurements (three are those of functionals that match molecular beams, one of them RPBE), the mean absolute error was 0.41 eV (46% of the mean size) in rev-vdW-DF2, 0.50 (55%) in r²SCAN+rVV10, 0.35 (39%) in optB88-vdW and 0.16 (18%) in RPBE. On average rev-vdW-DF2 put the 7 from the gas 0.56 eV (77%) too low, the 5 splittings on the surface 0.29 eV (31%) too low and the 3 recombinations 0.28 eV (22%) too high. In rev-vdW-DF2, 29 differences between them of over 0.2 eV (0.87 on average) were 58% off, and 86% had the right sign. So rev-vdW-DF2 missed our pass mark (0.2 eV and 25%, with differences under 50% off and 85% right in sign). RPBE met it. Trends between faces are barely tested. No measured case had a halogen, a precursor or a large ligand, or was on Mo or a silicide.", "A random 162 steps were searched again on PET-MAD alone, about three times as hard and from another seed. In rev-vdW-DF2 its top was over 0.1 eV lower (about 14% of a typical barrier) in 24, and that much higher in 11. Only 10 of the lower ones were converged saddles that lead to the products, and those were at most 0.5 eV lower.", "As a test of the program alone, VASP made r²SCAN+rVV10 single points on the same structures for 1099 steps of smaller fragments without spin. Its barriers differed from our DFT code's by a mean 0.004 eV (0.6% of their mean size), and by at most 0.03."], "outcome": "The top is a saddle that was converged on DFT's forces, with a negative curvature along its mode. DFT relaxations from its two sides gave the structures before and after it. Those could stop at 0.05 eV/Å, so either may be a shelf and no true minimum. It's the highest point of a path of several stages, not all of which DFT followed. The reactants are still whole on both sides of this saddle, so it only changes how they're bound. A further search went on from there towards the products, and its top lies 0.33 eV lower in rev-vdW-DF2.", "top_above_the_reactants_eV": {"rev-vdW-DF2": 0.17, "r²SCAN+rVV10": 0.12, "optB88-vdW": 0.18, "RPBE": 0.25, "range": "0.13 eV, 72% of their mean size (0.06 eV without RPBE)"}, "top_above_the_free_molecule_eV": {"rev-vdW-DF2": 0.11, "r²SCAN+rVV10": 0.07, "optB88-vdW": 0.11, "RPBE": 0.26, "range": "0.19 eV, 138% of their mean size (0.04 eV without RPBE)", "signs": "agree"}, "reaction_energy_eV": {"rev-vdW-DF2": -1.01, "r²SCAN+rVV10": -1.17, "optB88-vdW": -0.96, "RPBE": -0.86, "range": "0.31 eV, 31% of their mean size (0.21 eV without RPBE)", "signs": "agree"}, "rates": {"about": "By transition-state theory, at kT/h over the highest in free energy of the top and the two sides, with no tunnelling, diffusion or count of equivalent paths. Where two fragments meet, a constant is per site, and is to be multiplied by both coverages. The adsorbate's atoms vibrate harmonically on a rigid slab, with imaginary modes and those under 50 cm⁻¹ raised to that, which understates the entropy of what is loosely bound.", "°C": [200, 300, 400], "forward": {"rev-vdW-DF2_zero_point_change_to_the_top_eV": 0.02, "rev-vdW-DF2_prefactor_over_the_top_at_300_°C_per_s": "1.9e+11", "log10_rate_constant_per_s": {"rev-vdW-DF2": [9.3, 9.6, 9.8], "r²SCAN+rVV10": [9.8, 10.1, 10.2], "optB88-vdW": [9.2, 9.5, 9.8], "RPBE": [8.5, 8.9, 9.2], "range": [1.3, 1.2, 1.0], "range_without_RPBE": [0.6, 0.6, 0.4]}}, "backward": {"rev-vdW-DF2_zero_point_change_to_the_top_eV": -0.05, "rev-vdW-DF2_prefactor_over_the_top_at_300_°C_per_s": "2.0e+14", "log10_rate_constant_per_s": {"rev-vdW-DF2": [2.1, 4.4, 6.0], "r²SCAN+rVV10": [0.9, 3.4, 5.2], "optB88-vdW": [2.5, 4.7, 6.3], "RPBE": [2.8, 5.0, 6.5], "range": [1.9, 1.6, 1.3], "range_without_RPBE": [1.6, 1.3, 1.1]}}, "from_the_gas": {"about": "Of an ideal gas that is trapped at every collision, and then either leaves or takes this step, on 15 sites a nm².", "collisions_per_site_and_s_at_10_Pa": [57000.0, 52000.0, 48000.0], "log10_chance_per_collision": {"rev-vdW-DF2": [-2.1, -1.7, -1.5], "r²SCAN+rVV10": [-1.7, -1.4, -1.2], "optB88-vdW": [-2.1, -1.7, -1.4], "RPBE": [-3.7, -3.1, -2.6], "range": [2.0, 1.7, 1.4], "range_without_RPBE": [0.4, 0.3, 0.3]}}}, "in_rev-vdW-DF2": {"apart": {"H2*": "no bond to the slab", "H*": "H to 2 Mo"}, "along_the_path": {"before": {"eV_against_the_top_on_the_structures_mesh": -0.15, "parting_H1–H2_Å": 0.75, "bonded": "no bond to the slab"}, "top": {"eV_against_the_top_on_the_structures_mesh": 0.0, "parting_H1–H2_Å": 0.76, "bonded": "no bond to the slab"}, "after": {"eV_against_the_top_on_the_structures_mesh": -0.36, "parting_H1–H2_Å": 0.9, "bonded": "H to 1 Mo (×2)"}}, "at_the_top": {"bonds_to_the_slab_Å": "none, and the nearest contact is 2.57 Å", "own_bonds_Å": {"H1–H2": 0.76}, "bader_charge_e": -0.03, "bader_charges_e": {"H1": -0.02, "H2": -0.01}, "work_function_eV": {"clean": 4.92, "with_it": 4.78}, "largest_move_of_a_slab_atom_Å": 0.08, "wavenumbers_cm-1": "325i 87 206 258 440 4055", "structure_Å": "H1 0.00 0.00 1.46; H2 -0.46 -0.54 1.74"}}, "run_times": ["a search for a fragment's poses with the learned potential PET-MAD, 2 runs (56 atoms): 96 to 132 s each on 16 vCPUs (Intel Xeon).", "a search for a step's saddles with the learned potential PET-MAD, 2 runs (56 atoms): 238 to 1,325 s each on 16 vCPUs (Intel Xeon).", "rev-vdW-DF2 search for a saddle and its ends in our DFT code, with the learned potential PET-MAD choosing the steps, 3 runs (56 atoms): 258 to 694 s each on 16 vCPUs (AMD EPYC, Intel Xeon).", "rev-vdW-DF2 relaxation of a slab in our DFT code (54 atoms): 20 s on 16 vCPUs (AMD EPYC).", "rev-vdW-DF2 single point on a slab in our DFT code, with a search for lower electronic states, 3 runs (54 to 56 atoms): 17 to 118 s each on 16 vCPUs (AMD EPYC, Intel Xeon).", "r²SCAN+rVV10 single point on a slab in our DFT code, with a search for lower electronic states, 2 runs (54 to 56 atoms): 51 to 65 s each on 16 vCPUs (AMD EPYC).", "optB88-vdW single point on a slab in our DFT code, with a search for lower electronic states, 2 runs (54 to 56 atoms): 24 to 41 s each on 16 vCPUs (AMD EPYC, Intel Xeon).", "RPBE single point on a slab in our DFT code, with a search for lower electronic states, 2 runs (54 to 56 atoms): 26 to 41 s each on 16 vCPUs (AMD EPYC, Intel Xeon).", "searches for saddles and their ends with a learned potential, and not DFT (56 atoms): 20 s on one shared H100.", "rev-vdW-DF2 force constants of an adsorbate by finite differences in our DFT code (56 atoms): 94 s on 16 vCPUs (AMD EPYC)."]}